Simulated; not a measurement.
{"material": "amorphous SiO₂/largely crystalline HfO₂ with an oxide layer of 50% Nb and 50% Sc", "family": "dipole layers between amorphous silica and largely crystalline hafnia", "design": {"dopant": "Sc", "codopant": "Nb", "share": 50}, "added_cations_1e14_per_cm2": {"Nb": 3.63, "Sc": 3.63}, "method": "Learned potentials made this structure. NEP89 quenched the two films, and PET-MAD relaxed them, and then, with every mass set to 25 u, melted the middle of the stack at 5000 K, held it at 3200 K for 4.5 ps, cooled it to 1400 K in 9 ps and then to 100 K, and relaxed it. r²SCAN at 500 eV (PAW, Γ point, dipole correction) then relaxed it for up to 12 steps, towards 0.12 eV/Å. Atoms tagged 0 stayed where the potentials put them, and those tagged 2 moved as one body. The undoped stacks' and crystalline oxides' values were calculated beforehand in the DFT code, with the same PAW files. A threshold shift is the vacuum step of a blank, which is the same stack with a layer of HfO₂, less this stack's.", "check_against_measurements": "This method missed its check: for six elements, differences between mean shifts were 0.32 V off, where 0.25 was allowed and predicting no change gives 0.44. That supports a large change's direction, and not its size. The other quantities are unchecked. No measured shift was compared for Nb. Measured with Sc alone, in other stacks: −0.05 V for a whole film of its oxide, with fixed charge taken out (Adachi et al., ECS Transactions 11(4), 157, 2007).", "limits": "There is no silicon channel, gate metal or fixed charge, and the layer was put at the interface by hand. The potentials have no explicit long-range electrostatics. PET-MAD's energies favour large dipoles more than r²SCAN's do, so it probably exaggerates differences between layers. The slab's free faces can set its gap. The melt's height is fixed by an assumed volume for each oxide, which the added thickness mostly repeats.", "note": "This is one small glass. Its step scatters from glass to glass by 0.6 to 1.2 V, depending on the layer, so only the mean of many is a prediction. A state's shares are as the DFT code divides it among the atoms, and another division would give other shares.", "zero_of_the_shifts": "The blank only adds HfO₂ to HfO₂, which should shift nothing, yet its vacuum step lies 0.26 ± 0.05 V from that of the stack with no layer, for an unknown cause. So the zero of these shifts is unsure by about that much, and those from the blank were mostly more negative than the measured ones. This layer's mean shift is negative from the blank and positive from the stack with no layer, so the calculation doesn't show which way it moves a threshold.", "threshold_shift_of_all_cells_V": {"mean": -0.1, "standard_error": 0.065, "cells": 128, "mean_from_the_stack_with_no_layer": 0.164}, "r2SCAN": {"vacuum_step_hafnia_less_silica_eV": -1.013, "slab_gap_eV": 3.557, "highest_filled_state_shares": {"O": 0.94, "Si": 0.0, "Hf": 0.05, "Sc": 0.0, "Nb": 0.01}, "lowest_empty_state_shares": {"O": 0.33, "Si": 0.0, "Hf": 0.06, "Sc": 0.03, "Nb": 0.58}, "threshold_shift_V": -0.217, "largest_force_left_eV_per_angstrom": 0.1, "dopants": {"Nb": {"effective_coordination_number": 4.44, "oxygen_bond_angstrom": 1.899, "share_of_its_oxygens_on_Si": 0.11, "share_of_its_oxygens_on_Hf": 0.67}, "Sc": {"effective_coordination_number": 4.55, "oxygen_bond_angstrom": 2.064, "share_of_its_oxygens_on_Si": 0.06, "share_of_its_oxygens_on_Hf": 0.76}}, "Si_O_Si_bridges": 46, "oxygens_on_one_Si": 4, "O_O_bonds": 0}, "structure_from_the_learned_potentials": {"cell_angstrom": [10.5, 10.5, 29.0], "elements": "O Si O O Si Si O O O O O Si O Si O Si O O Si O O O O Si Si O Si O Si O Si O O O Si Si O O Si O O O Si O Si O Si Si Si O O O Si Si O O O Si O O O O O O O Si O O O O O O O O O Hf Hf O O O O O O O O Hf O O O O O O O Hf O O O O O O Hf Hf O O O O Hf O Hf Hf O O O Hf Hf O O O O Hf O O O Hf O Hf O O O Hf Hf Hf O Hf O Hf O Hf Hf Hf Hf O O Hf Sc Nb Sc O O O O Sc O O O O Nb O O O O Nb Nb O Sc O O O", "tags": "100000110010011000101101101111001010101110010001001100001110001000001010212211122222122112221212211112211111122111121221112122222222221111221111111111111111111111111111", "positions_angstrom": [[8.494, 9.618, 9.606], [5.124, 1.172, 6.14], [5.323, 3.706, 8.478], [8.865, 1.651, 5.842], [7.66, 2.62, 6.361], [10.136, 1.412, 6.812], [5.742, 9.624, 11.334], [3.512, 0.626, 10.272], [8.237, 4.099, 6.109], [4.528, 6.225, 8.484], [1.209, 7.869, 12.268], [8.641, 9.618, 7.969], [7.549, 8.554, 5.118], [3.295, 1.145, 11.804], [2.705, 2.676, 11.875], [0.167, 6.698, 8.504], [8.772, 8.165, 7.267], [3.753, 8.69, 8.944], [2.86, 9.989, 9.309], [9.89, 0.076, 7.691], [9.141, 3.941, 10.296], [4.845, 1.213, 12.386], [0.75, 8.021, 7.707], [0.565, 6.509, 11.516], [1.155, 9.464, 11.67], [2.434, 0.303, 8.003], [5.574, 8.027, 11.356], [6.614, 7.197, 12.308], [2.192, 3.872, 10.868], [3.369, 4.334, 9.891], [5.025, 7.752, 8.528], [9.002, 6.321, 5.299], [6.125, 1.677, 10.158], [10.246, 2.674, 7.841], [8.96, 0.126, 10.831], [6.013, 2.256, 8.674], [10.1, 9.921, 11.768], [3.163, 4.462, 7.08], [10.077, 2.815, 9.502], [1.649, 5.271, 11.58], [4.131, 7.654, 11.987], [3.552, 1.296, 5.759], [1.809, 5.321, 6.778], [2.208, 0.012, 12.412], [9.44, 5.14, 6.327], [1.423, 5.681, 8.331], [2.34, 0.419, 6.393], [9.029, 4.404, 11.874], [8.935, 7.883, 5.659], [7.305, 10.165, 7.245], [1.572, 9.422, 10.115], [9.865, 3.451, 12.882], [4.047, 4.688, 8.472], [1.264, 8.144, 6.158], [5.156, 1.198, 7.777], [0.493, 4.634, 6.058], [6.003, 7.701, 9.809], [6.102, 0.674, 11.441], [9.622, 1.409, 10.123], [9.471, 5.82, 7.805], [0.996, 1.225, 5.988], [10.416, 8.448, 5.254], [9.71, 5.896, 12.161], [2.024, 6.709, 5.912], [6.22, 2.295, 5.649], [6.49, 9.203, 6.197], [7.465, 2.416, 7.965], [5.609, 8.139, 7.052], [0.043, 7.011, 10.063], [2.268, 9.375, 5.871], [1.062, 3.179, 9.974], [5.518, 10.246, 5.462], [4.476, 5.017, 23.832], [0.524, 5.095, 20.285], [6.961, 10.265, 22.065], [8.436, 3.266, 23.452], [6.694, 6.613, 19.366], [4.511, 3.699, 17.076], [6.912, 6.167, 17.359], [1.711, 3.262, 22.066], [4.478, 8.514, 23.829], [6.958, 3.267, 22.069], [9.683, 3.274, 21.864], [4.479, 1.516, 23.829], [3.269, 1.457, 15.3], [5.846, 5.017, 22.359], [4.436, 10.268, 21.872], [8.105, 6.572, 14.555], [5.73, 1.122, 16.039], [1.711, 6.762, 22.068], [2.036, 1.51, 23.879], [9.731, 1.518, 23.818], [8.29, 8.013, 19.619], [0.597, 5.013, 22.351], [5.601, 8.29, 20.213], [7.29, 8.517, 23.88], [2.035, 5.01, 23.881], [4.686, 6.523, 18.434], [8.51, 1.414, 20.226], [1.754, 6.966, 18.711], [8.654, 5.933, 16.367], [0.6, 8.512, 22.349], [4.432, 6.768, 21.874], [5.733, 1.58, 20.304], [5.882, 4.843, 20.226], [0.509, 2.328, 15.628], [2.552, 2.99, 16.268], [0.107, 5.88, 15.454], [4.804, 3.185, 19.402], [0.601, 1.512, 22.348], [7.291, 1.515, 23.879], [9.768, 3.236, 18.701], [10.246, 0.054, 18.338], [5.02, 10.251, 19.605], [1.265, 3.38, 19.496], [2.036, 8.514, 23.88], [1.061, 1.51, 20.29], [6.96, 6.765, 22.07], [1.713, 10.263, 22.063], [10.013, 6.818, 19.711], [3.172, 9.246, 19.63], [3.097, 4.053, 19.612], [9.729, 5.018, 23.825], [8.193, 3.299, 19.93], [9.731, 8.514, 23.82], [8.437, 6.764, 23.453], [4.431, 3.271, 21.874], [9.684, 6.767, 21.864], [7.289, 5.015, 23.882], [3.181, 3.262, 23.458], [8.437, 10.264, 23.45], [5.848, 1.515, 22.358], [9.687, 10.266, 21.864], [3.183, 10.262, 23.455], [0.263, 8.678, 20.238], [6.698, 2.921, 16.396], [7.136, 10.212, 18.854], [9.034, 10.011, 19.852], [3.183, 6.762, 23.458], [5.849, 8.516, 22.357], [1.842, 0.154, 18.916], [8.375, 5.433, 19.717], [1.574, 2.024, 17.869], [0.096, 3.962, 14.654], [4.934, 5.759, 16.55], [3.87, 10.368, 16.064], [3.487, 7.476, 13.838], [2.352, 9.954, 17.02], [5.097, 9.676, 17.491], [1.551, 4.505, 17.499], [7.714, 0.599, 11.792], [3.534, 7.271, 19.829], [8.78, 3.967, 16.033], [6.314, 4.478, 15.158], [5.072, 6.501, 14.48], [7.489, 4.543, 12.422], [1.412, 6.261, 17.004], [9.963, 6.754, 17.66], [8.127, 1.371, 16.613], [6.788, 3.16, 18.37], [2.079, 4.153, 14.758], [6.731, 5.849, 13.649], [6.992, 10.288, 16.974], [7.704, 8.897, 16.206], [10.006, 1.836, 17.28], [3.92, 9.186, 14.674], [2.93, 6.687, 15.988], [3.734, 1.208, 18.892]]}, "structure_after_r2SCAN": {"cell_angstrom": [10.5, 10.5, 29.0], "elements": "O Si O O Si Si O O O O O Si O Si O Si O O Si O O O O Si Si O Si O Si O Si O O O Si Si O O Si O O O Si O Si O Si Si Si O O O Si Si O O O Si O O O O O O O Si O O O O O O O O O Hf Hf O O O O O O O O Hf O O O O O O O Hf O O O O O O Hf Hf O O O O Hf O Hf Hf O O O Hf Hf O O O O Hf O O O Hf O Hf O O O Hf Hf Hf O Hf O Hf O Hf Hf Hf Hf O O Hf Sc Nb Sc O O O O Sc O O O O Nb O O O O Nb Nb O Sc O O O", "tags": "100000110010011000101101101111001010101110010001001100001110001000001010212211122222122112221212211112211111122111121221112122222222221111221111111111111111111111111111", "positions_angstrom": [[8.509, 9.628, 9.607], [5.124, 1.172, 6.14], [5.323, 3.706, 8.478], [8.865, 1.651, 5.842], [7.66, 2.62, 6.361], [10.136, 1.412, 6.812], [5.744, 9.638, 11.25], [3.53, 0.628, 10.268], [8.237, 4.099, 6.109], [4.528, 6.225, 8.484], [1.251, 7.869, 12.229], [8.641, 9.618, 7.969], [7.549, 8.554, 5.118], [3.329, 1.135, 11.808], [2.743, 2.666, 11.872], [0.167, 6.698, 8.504], [8.772, 8.165, 7.267], [3.753, 8.69, 8.944], [2.871, 9.994, 9.309], [9.89, 0.076, 7.691], [9.225, 3.996, 10.152], [4.885, 1.209, 12.367], [0.75, 8.021, 7.707], [0.61, 6.51, 11.49], [1.173, 9.468, 11.661], [2.434, 0.303, 8.003], [5.673, 8.036, 11.252], [6.787, 7.265, 12.139], [2.222, 3.844, 10.857], [3.39, 4.329, 9.891], [5.025, 7.752, 8.528], [9.002, 6.321, 5.299], [6.156, 1.69, 10.154], [10.246, 2.674, 7.841], [8.979, 0.128, 10.834], [6.013, 2.256, 8.674], [10.121, 9.926, 11.77], [3.163, 4.462, 7.08], [10.129, 2.798, 9.484], [1.673, 5.254, 11.546], [4.237, 7.568, 11.814], [3.552, 1.296, 5.759], [1.809, 5.321, 6.778], [2.235, 0.003, 12.403], [9.44, 5.14, 6.327], [1.423, 5.681, 8.331], [2.34, 0.419, 6.393], [9.104, 4.377, 11.74], [8.935, 7.883, 5.659], [7.305, 10.165, 7.245], [1.573, 9.442, 10.103], [9.969, 3.382, 12.669], [4.047, 4.688, 8.472], [1.264, 8.144, 6.158], [5.156, 1.198, 7.777], [0.493, 4.634, 6.058], [6.102, 7.741, 9.704], [6.128, 0.671, 11.42], [9.624, 1.423, 10.134], [9.471, 5.82, 7.805], [0.996, 1.225, 5.988], [10.416, 8.448, 5.254], [9.771, 5.855, 12.122], [2.024, 6.709, 5.912], [6.22, 2.295, 5.649], [6.49, 9.203, 6.197], [7.465, 2.416, 7.965], [5.609, 8.139, 7.052], [0.055, 7.024, 10.056], [2.268, 9.375, 5.871], [1.128, 3.11, 9.952], [5.518, 10.246, 5.462], [4.819, 5.01, 23.458], [0.84, 5.086, 19.923], [7.303, 10.259, 21.691], [8.778, 3.26, 23.078], [7.017, 6.617, 19.044], [4.767, 3.704, 16.767], [7.189, 6.187, 17.047], [2.053, 3.256, 21.692], [4.821, 8.508, 23.455], [7.3, 3.261, 21.695], [10.026, 3.268, 21.49], [4.821, 1.509, 23.456], [3.565, 1.491, 14.953], [6.188, 5.01, 21.985], [4.778, 10.262, 21.498], [8.294, 6.614, 14.276], [6.049, 1.116, 15.669], [2.053, 6.756, 21.694], [2.379, 1.504, 23.506], [10.073, 1.512, 23.444], [8.608, 8.018, 19.295], [0.94, 5.007, 21.977], [5.939, 8.309, 19.85], [7.633, 8.511, 23.506], [2.378, 5.004, 23.507], [4.978, 6.51, 18.149], [8.847, 1.409, 19.834], [2.037, 6.944, 18.409], [8.936, 6.039, 16.055], [0.943, 8.506, 21.975], [4.775, 6.762, 21.5], [6.07, 1.58, 19.928], [6.24, 4.809, 19.855], [0.794, 2.382, 15.296], [2.834, 3.025, 15.913], [0.375, 5.946, 15.129], [5.108, 3.167, 19.01], [0.943, 1.506, 21.974], [7.634, 1.509, 23.505], [10.08, 3.222, 18.325], [10.59, 0.02, 17.967], [5.375, 10.253, 19.216], [1.568, 3.378, 19.128], [2.379, 8.508, 23.506], [1.394, 1.497, 19.916], [7.302, 6.759, 21.696], [2.056, 10.257, 21.689], [10.347, 6.819, 19.363], [3.516, 9.258, 19.253], [3.406, 4.024, 19.25], [10.072, 5.012, 23.451], [8.501, 3.293, 19.549], [10.073, 8.508, 23.446], [8.779, 6.758, 23.079], [4.773, 3.265, 21.5], [10.026, 6.761, 21.49], [7.631, 5.009, 23.508], [3.524, 3.256, 23.084], [8.78, 10.258, 23.076], [6.19, 1.509, 21.984], [10.029, 10.26, 21.49], [3.526, 10.256, 23.082], [0.606, 8.683, 19.873], [7.037, 2.903, 16.024], [7.489, 10.23, 18.466], [9.376, 10.002, 19.485], [3.525, 6.756, 23.084], [6.191, 8.51, 21.984], [2.185, 0.15, 18.545], [8.714, 5.431, 19.312], [1.891, 2.016, 17.507], [0.329, 4.012, 14.362], [5.219, 5.744, 16.29], [4.204, 10.408, 15.718], [3.665, 7.462, 13.7], [2.689, 9.96, 16.658], [5.457, 9.668, 17.111], [1.817, 4.52, 17.168], [7.73, 0.585, 11.8], [3.821, 7.284, 19.503], [9.054, 4.063, 15.68], [6.544, 4.484, 14.88], [5.276, 6.502, 14.276], [7.554, 4.494, 12.208], [1.667, 6.284, 16.686], [10.272, 6.862, 17.315], [8.465, 1.364, 16.198], [7.103, 3.145, 17.978], [2.337, 4.243, 14.459], [6.904, 5.863, 13.422], [7.352, 10.266, 16.592], [8.134, 8.857, 15.917], [10.334, 1.789, 16.939], [4.253, 9.215, 14.34], [3.19, 6.77, 15.725], [4.088, 1.199, 18.475]]}, "run_times": ["melt and quench of 2 cells with the learned potential PET-MAD, 64 runs (168 atoms): 2,104 to 5,550 s each on 4 vCPUs (AMD EPYC, Intel Xeon).", "r²SCAN relaxation, 128 runs (168 atoms): 101 to 1,248 s each on 16 vCPUs (AMD EPYC, Intel Xeon).", "HSE06 single point, 4 runs (168 atoms): 422 to 907 s each on 16 vCPUs (AMD EPYC, Intel Xeon)."]}